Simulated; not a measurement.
{"property": "XPS core-level shifts at a defect", "host": "4H-SiC", "formula": "SiC", "space_group": "P6_3mc", "defect": "an interstitial Ag", "symbol": "Ag_i(+1)", "charge": 1, "series": ["Core-level shifts of Ag in 4H-SiC", "Core-level shifts of the host's atoms around an interstitial guest in 4H-SiC"], "method": "Every value is calculated by DFT, and not measured, in the plane-wave PAW program VASP 6.6.1. The cell has 160 sites, on a lattice from r²SCAN in our DFT code, with one mean-value k-point, a cutoff of 410 eV and the PAW files Ag, C and Si_GW. The start is the lowest state of this charge in an earlier search of many sites, shapes and spins, in r²SCAN and HSE06. Its relaxation is in the meta-GGA r²SCAN, as a closed shell. That state's bonds, charges and core levels are used to choose at most three atoms, within 5.5 Å of the defect. On that structure, r²SCAN, the screened hybrid HSE06 and the GGA PBEsol give each one's binding energy as the difference of two total energies (ΔSCF), without and with a whole core hole. Its electron leaves the cell, the valence electrons relax, and the atoms and the other core electrons are held. The hole has no spin, and there is no spin–orbit coupling. Such an energy holds a constant of the PAW file, so only its shift is given, from a reference in the same supercell. Our own code aligns each cell with the perfect one by its far atoms' core levels, and takes out the potential of a charged defect's images, as Kumagai and Oba's point charges (Phys. Rev. B 89, 195205) in the crystal's calculated static permittivity. Bader charges are from critic2, with the smooth valence density summed in the whole density's basins, so they can differ from all-electron ones. The warm-ups start from neutral atoms' density, which in a charged cell draws a harmless warning from VASP's mixer (BRMIX).", "definitions": "A positive shift is to a higher binding energy. It's that between two peaks of one sample, with one Fermi level, in the limit of few defects. A defect that moves the Fermi level also moves all the peaks together, which isn't counted. A charged defect's own potential is counted, with no screening by free carriers or by a nearby defect of the other sign. The initial-state part is from the Kohn–Sham core level in the ground state, and the screening part is the rest, which is negative where the electrons screen the hole better than at the reference. The final state is the one that an SCF with a closed shell reached, and there are no satellites, widths or intensities. Few atoms lie beside a dilute defect, so a shift doesn't show that its peak could be seen. A small v is a vacancy.", "lab_check": "This method missed its lab check, whose mark was a mean miss of 25%. On 36 shifts of a host's atom with one or two known bonds changed, r²SCAN's mean miss was 0.63 eV, or 56% of the measured shifts' mean size (59% in HSE06 and 52% in PBEsol). Of the 34 that were measured at 0.3 eV or more, it gave 33 the right sign and 1 almost no shift, but it gave the smaller shift of Si–H in silicon the wrong sign. All are lines of O, C, Si, Ge or As, so no metal's line was checked, and none was measured at a lone defect in a bulk crystal. They are of the same bond at a surface, at an interface or in a film, where its strain, screening and charge differ. Our shift was too large in 13 of the 14 where our defect was charged (mostly O–H), and too small in 15 of the 22 where it was neutral. On 6 shifts between two forms of a guest, mostly in heavily doped or implanted samples, r²SCAN's mean miss was 2.55 eV (89%), with every sign right. Most of that miss is from two shifts in SiO₂ between forms of opposite charge, which it made about 2.5 times too large.", "known_error": "In our tests in r²SCAN, a cell about twice as large moved 35 shifts at 16 charged defects by a mean 0.02 eV (1.5% of their mean size) and at most 0.08, and 12 shifts at 6 neutral ones by a mean 0.04 eV (6%) and at most 0.15, at a deep defect in silicon. A cutoff of 600 eV with harder PAW files for the light elements moved 20 shifts by a mean 0.01 eV (0.7%). Like atoms' core levels in the perfect cells differ by up to 0.04 eV, and mostly by under 0.01, so a shift of under 0.1 eV means little. Searching 47 defects again, with three times the random moves, found a state that was over 0.1 eV lower at 5 of their 154 stable charges (3%), all in oxides.", "notes": ["A list of an atom's neighbours stops at twelve or fourteen, and may skip mere contacts, so more atoms can lie within its range of lengths.", "In our tests on a few gas molecules, the frozen core of this PAW file for Si made Si 2p shifts about 10% larger than all-electron ΔSCF's in PySCF with bonds to F or Cl, and about 20% with bonds to O."], "lines": [{"line": "Ag 3d", "atom": "Ag1", "which": "the defect's own Ag", "neighbours_in_r²SCAN": "6 C at 2.11 to 2.52 Å and 6 Si at 2.26 to 2.45 Å", "Bader_charge_in_r²SCAN_e": 0.07, "against": "the line of Ag_Si(-3) in the same crystal", "shift_eV": {"r²SCAN": 4.14, "HSE06": 4.24, "PBEsol": 3.94}, "agreement_between_methods": "The three methods agree on the sign. They span 0.30 eV, or 7% of their mean size.", "parts_in_r²SCAN_eV": {"initial_state": 3.87, "screening": 0.27}, "alignment_and_images_included_in_r²SCAN_eV": 1.46, "reference_sites_in_r²SCAN": [{"neighbours": "4 C at 2.14 to 2.20 Å", "Bader_charge_e": 0.24}]}, {"line": "C 1s", "atom": "C2", "which": "the C whose bonds the defect changes most, or one of several such, which is on or near a site of its own, 2.1 Å from the nearest part of the defect", "neighbours_in_r²SCAN": "4 Si at 1.82 to 2.07 Å and 1 Ag at 2.11 Å", "Bader_charge_in_r²SCAN_e": -2.5, "against": "the line of C on the same kind of site in the perfect crystal", "shift_eV": {"r²SCAN": 0.68, "HSE06": 0.71, "PBEsol": 0.68}, "shift_from_the_mean_line_of_all_its_sites_eV": {"r²SCAN": 0.65, "HSE06": 0.68, "PBEsol": 0.65}, "agreement_between_methods": "The three methods agree on the sign. They span 0.03 eV, or 4% of their mean size.", "parts_in_r²SCAN_eV": {"initial_state": 1.0, "screening": -0.32}, "alignment_and_images_included_in_r²SCAN_eV": 0.47, "reference_sites_in_r²SCAN": [{"is_this_atom's": true, "share": 0.5, "neighbours": "4 Si at 1.88 to 1.90 Å", "Bader_charge_e": -2.73, "shift_from_the_mean_eV": -0.03}, {"share": 0.5, "neighbours": "4 Si at 1.89 Å", "Bader_charge_e": -2.73, "shift_from_the_mean_eV": 0.03}]}, {"line": "Si 2p", "atom": "Si5", "which": "the Si whose bonds the defect changes most, or one of several such, which is on or near a site of its own, 2.3 Å from the nearest part of the defect", "neighbours_in_r²SCAN": "4 C at 1.80 to 2.07 Å and 1 Ag at 2.26 Å", "Bader_charge_in_r²SCAN_e": 2.6, "against": "the line of Si on the same kind of site in the perfect crystal", "shift_eV": {"r²SCAN": 0.75, "HSE06": 0.8, "PBEsol": 0.74}, "shift_from_the_mean_line_of_all_its_sites_eV": {"r²SCAN": 0.77, "HSE06": 0.82, "PBEsol": 0.76}, "agreement_between_methods": "The three methods agree on the sign. They span 0.06 eV, or 8% of their mean size.", "parts_in_r²SCAN_eV": {"initial_state": 0.91, "screening": -0.16}, "alignment_and_images_included_in_r²SCAN_eV": 0.47, "reference_sites_in_r²SCAN": [{"share": 0.5, "neighbours": "4 C at 1.88 to 1.89 Å", "Bader_charge_e": 2.74, "shift_from_the_mean_eV": -0.02}, {"is_this_atom's": true, "share": 0.5, "neighbours": "4 C at 1.89 to 1.90 Å", "Bader_charge_e": 2.73, "shift_from_the_mean_eV": 0.02}]}], "structure_in_r²SCAN": {"shape": "One Ag lies between the sites, with 6 C at 2.11 to 2.52 Å and 6 Si at 2.26 to 2.45 Å.", "largest_force_eV_per_Å": 0.03, "triplet_above_the_closed_shell_at_this_structure_and_k_point_eV": 2.94, "nearest_and_most_shifted_atoms": {"columns": "atom, x, y and z (Å from the defect's middle), Bader charge (e), and initial-state shift (eV; Ag 3d, C 1s and Si 2p) from its own site in the perfect crystal, or for one of the defect's own atoms from its reference", "rows": ["Ag1 0.000 0.000 0.000 +0.07 +3.87", "C2 -1.650 -0.955 0.908 -2.50 +1.00", "C3 0.012 1.909 0.906 -2.50 +0.99", "C4 1.659 -0.945 0.908 -2.50 +0.99", "Si5 -1.680 -0.971 -1.167 +2.60 +0.91", "Si6 0.010 1.943 -1.167 +2.60 +0.90", "Si7 1.688 -0.963 -1.166 +2.60 +0.91", "Si8 -1.631 0.946 1.552 +2.66 +0.73", "Si9 0.005 -1.886 1.554 +2.66 +0.73", "Si10 1.643 0.949 1.554 +2.67 +0.71", "C11 -1.571 0.912 -1.736 -2.62 +0.73", "C12 0.005 -1.816 -1.737 -2.62 +0.74", "C13 1.583 0.914 -1.739 -2.63 +0.72", "C14 0.006 -3.585 0.836 -2.73 +0.41", "C15 -3.103 1.796 0.836 -2.73 +0.41", "C16 3.116 1.799 0.837 -2.73 +0.41"]}, "references": {"Ag_Si(-3)": "One Ag lies on a 4-fold site of Si, with 4 C at 2.14 to 2.20 Å. The site of Si that holds Ag is of kind 1 of 2, which has 4 C at 1.88 to 1.89 Å in the perfect crystal."}, "primitive_cell_Å": ["3.0779 0.0000 0.0000", "-1.5390 2.6655 0.0000", "0.0000 0.0000 10.0772"], "supercell_matrix": [[0, 4, 0], [2, -1, -1], [-5, -2, 0]], "nearest_image_Å": 12.3}, "run_times": ["r²SCAN relaxation in VASP, with core levels and a triplet's single point, 2 runs (160 to 161 atoms): 362 to 517 s each on 16 vCPUs (AMD EPYC).", "r²SCAN relaxation of the perfect cell in VASP, with core levels and Bader charges (160 atoms): 369 s on 16 vCPUs (AMD EPYC).", "r²SCAN single point in VASP, and its Bader charges in critic2, 3 runs (160 to 161 atoms): 177 to 228 s each on 16 vCPUs (AMD EPYC, Intel Xeon).", "r²SCAN single points without a core hole and with each, in VASP, from a semilocal warm-up, 4 runs (160 to 161 atoms): 272 to 963 s each on 16 vCPUs (AMD EPYC).", "HSE06 single point without a core hole, in VASP, from a semilocal warm-up, 3 runs (160 to 161 atoms): 549 to 651 s each on 16 vCPUs (AMD EPYC, Intel Xeon).", "HSE06 single point with a core hole, in VASP, from a semilocal warm-up, 8 runs (160 to 161 atoms): 397 to 756 s each on 16 vCPUs (AMD EPYC, Intel Xeon).", "PBEsol single points without a core hole and with each, in VASP, from a semilocal warm-up, 4 runs (160 to 161 atoms): 191 to 373 s each on 16 vCPUs (AMD EPYC).", "PBEsol single point without a core hole, in VASP, from a semilocal warm-up (160 atoms): 72 s on 16 vCPUs (AMD EPYC)."]}